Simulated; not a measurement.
{"fragment": "CoF", "formula": "CoF", "face": "CoSi(100)", "about": "Part of a network of reactions for the thermal atomic layer deposition of CoSi on itself. The slab was cut from the crystal at rev-vdW-DF2's lattice (a = 4.419 Å), and is 7.5 Å thick, with its lowest 50% of atoms held and Co and Si outermost. In rev-vdW-DF2 it had the lowest surface energy, by only 1 to 3%, of 29 endings of 6 low-index faces that aren't polar, each in its smallest cell, at chemical potentials midway between those of the film's equilibria with its two neighbouring solids. In rev-vdW-DF2's tests of this slab with Cl, CO and an adatom, a finer k-mesh than the energies' moved an energy of adsorption by up to 0.008 eV (0.5%), a wider cell (where the site was the same) by 0.005 eV (0.3%), and more held layers by 0.01 eV (0.7%), where the percentages are of those energies' mean size. The clean slab has no moment in rev-vdW-DF2, but r²SCAN+rVV10 has a magnetic state that is 20 meV an atom lower, which isn't used.", "method": "Plane-wave PAW DFT. rev-vdW-DF2 made the structures and vibrations, from starts that learned potentials proposed, and r²SCAN+rVV10, optB88-vdW and RPBE are single points on those structures. optB88-vdW is close kin to rev-vdW-DF2, so their agreement shows little, and RPBE has no dispersion, so it binds large fragments too weakly. A star marks what is adsorbed. Each fragment is alone in its cell on a clean face, where a film that grows is crowded and rough. Energies are electronic, with no zero-point energy unless they say so. The slab is Co48Si48, with its lowest 48 atoms held, in a cell of 1.17 nm² by 22.5 Å, with a dipole correction. Its k-mesh is 2×2 shifted for structures and 3×3 for energies, which are extrapolated from a Gaussian smearing of 0.2 eV. Each energy had a search for lower electronic states. rev-vdW-DF2's also tested for a magnet, and the other methods have spin only where it found one. Free molecules and solids were relaxed in rev-vdW-DF2 too, in cells and meshes of their own, and each method has one cutoff for them and the slab. Atoms count as bonded within 1.22 times the sum of their covalent radii plus 0.1 Å, and hollows of different stacking aren't told apart. Wavenumbers are with the slab held still, so by the reduced mass the stretch of a bond to one of its atoms is too low, by up to about half where that atom is much the lighter.", "search": "The learned potential PET-MAD relaxed 40 starts, which were made by docking it at random sites. It then tried 16 changes to the lowest. Another learned potential relaxed 48 more starts. DFT relaxed 4 of the proposed structures.", "known_errors": ["Against 9 binding energies of H, O and small molecules on Ru, Rh and Ir, derived from measurements, the mean absolute error was 0.33 eV (29% of the mean size) in rev-vdW-DF2, 0.49 (43%) in r²SCAN+rVV10, 0.33 (29%) in optB88-vdW and 0.29 (25%) in RPBE. In rev-vdW-DF2, all of them were too strong. RPBE's error is mostly that of NH₃ and two alkanes, which it binds too weakly or not at all. In rev-vdW-DF2, 7 differences between them of over 0.2 eV (0.61 on average) were 25% off, and 100% had the right sign. So rev-vdW-DF2 missed our pass mark (0.2 eV and 25%, with differences under 50% off and 85% right in sign). Trends between faces are barely tested. No measured case had a halogen, a precursor or a large ligand, or was on Mo or a compound.", "In all 26 whole reactions that were checked against tabulated enthalpies (of metal halides, carbonyls and RuO₄), all four methods put the way from the gaseous precursor to the film too far uphill, by a mean 1.6 to 1.9 eV a molecule (47% to 57% of the mean size). Their spread doesn't show this error, and how it's shared among the steps is unknown.", "A random 75 early fragments were searched again, about three times as hard and from another seed. In rev-vdW-DF2 that found a state over 0.1 eV lower (3% of a mean formation energy) in 6 of them, by at most 0.8 eV. The larger ones among them had had about 50 to 65 starts on PET-MAD, where later ones have 112."], "first_starts_that_became_something_else_on_PET-MAD": {"Co* + F*": 2}, "formation_energy_eV": {"reaction": "Co(solid) + HF(g) → CoF* + 0.5 H2(g)", "rev-vdW-DF2": -0.01, "optB88-vdW": -0.13, "RPBE": 0.1, "range": "0.23 eV, of values near zero (0.12 eV without RPBE)", "signs": "differ, but only by RPBE's"}, "in_rev-vdW-DF2": {"bonded": "Co to 3 Co and 2 Si; F to 1 Co", "bonds_to_the_slab_Å": {"Co1–Si(s)": [2.17, 2.22], "Co1–Co(s)": [2.48, 2.58, 2.68], "F2–Co(s)": [2.0]}, "own_bonds_Å": {"Co1–F2": 1.89}, "bader_charge_e": -0.64, "bader_charges_e": {"Co1": 0.04, "F2": -0.68}, "work_function_eV": {"clean": 4.79, "with_it": 4.97}, "d_band_centre_of_the_bonded_atoms_when_clean_eV": -1.15, "moment_of_the_cell_μB": 1.77, "largest_move_of_a_slab_atom_Å": 0.25, "wavenumbers_cm-1": "98 135 177 220 263 453", "poses_and_their_eV_above_it_on_the_structures_mesh": [["Co to 3 Co and 2 Si; F to 1 Co", 0.0], ["Co to 3 Co and 2 Si; F to 1 Co", 0.1], ["Co to 3 Co and 2 Si", 0.18], ["Co to 2 Co and 2 Si; F to 1 Co", 0.22]], "structure_Å": "Co1 0.00 0.00 1.10; F2 -0.73 -1.53 1.92; Co(s) -1.66 0.24 -0.87; Si(s) 0.53 -0.76 -0.87; Si(s) -0.04 1.99 0.11; Co(s) -1.02 -2.26 0.07; Co(s) 2.07 0.81 -0.01"}, "notes_on_the_results": {"doubts": ["It has a moment, but r²SCAN+rVV10 would make the whole slab a magnet. So that method ran without spin, and its energy includes rev-vdW-DF2's change with spin, of -0.08 eV.", "The solid metal has r²SCAN+rVV10's own change with spin, which is larger than rev-vdW-DF2's. So no energy against it is given in that method where the surface takes rev-vdW-DF2's."]}, "run_times": ["a search for a fragment's poses with the learned potential PET-MAD (98 atoms): 210 s on 16 vCPUs (Intel Xeon).", "relaxations with a learned potential, and not DFT (98 atoms): 8 s on one shared H100.", "rev-vdW-DF2 relaxation of a slab, 5 runs (96 to 98 atoms): 26 to 625 s each on 16 vCPUs (AMD EPYC, Intel Xeon).", "rev-vdW-DF2 single point on a slab, with a search for lower electronic states, 4 runs (96 to 98 atoms): 20 to 983 s each on 16 vCPUs (AMD EPYC, Intel Xeon).", "r²SCAN+rVV10 single point on a slab, with a search for lower electronic states, 2 runs (96 to 98 atoms): 140 to 791 s each on 16 vCPUs (AMD EPYC, Intel Xeon).", "optB88-vdW single point on a slab, with a search for lower electronic states, 2 runs (96 to 98 atoms): 38 to 951 s each on 16 vCPUs (AMD EPYC).", "RPBE single point on a slab, with a search for lower electronic states, 2 runs (96 to 98 atoms): 33 to 802 s each on 16 vCPUs (AMD EPYC).", "rev-vdW-DF2 force constants of an adsorbate by finite differences in the DFT code (98 atoms): 477 s on 16 vCPUs (Intel Xeon)."]}